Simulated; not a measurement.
{"formula": "Nd3NiGaS7", "space_group": "P6_3", "property": "refractive index and optical absorption", "method": {"name": "r²SCAN by independent particles, moved to HSE06's gap, without excitons, local fields, phonons or spin–orbit coupling", "program": "our DFT code", "known_error": "We have no test on magnets or with 4f electrons held in the core, and in our tests on 54 other crystals with direct gaps over 1.2 eV, it missed the refractive index measured below the gap by 3% on average."}, "notes": ["In a magnet one shift for all transitions is crude, and those within an ion's own shell, which colour many such crystals, are missing. The 4f electrons of Nd are held in the core, so every transition from or to them is missing, and the real crystal can absorb light below these onsets.", "HSE06 can open a false gap in a magnetic chalcogenide, pnictide or intermetallic compound of V, Cr, Fe, Co or Ni that is really a metal, or make a real gap far too wide: in one of our tests three times the measured one.", "The onsets share the error of HSE06's gap. In our tests on 44 magnetic insulators of 3d metals, HSE06 missed the measured gap, mostly an edge of absorption, by 0.7 eV on average, and was usually too wide.", "The remaining notes are on the crystal's structure and ground state.", "Nd is calculated as trivalent, with its 4f electrons held in the core, so their moment and levels are left out. Its PAW file is pslibrary's, regenerated with an added f projector that was set by agreement with VASP.", "r²SCAN can choose the wrong magnetic order, or give one to a crystal that really has none."], "caution": "The crystal's structure or ground state is in some doubt; see the notes after the results.", "structure": {"cell": {"a": 9.881, "c": 6.208}, "sites": [["Nd", "6c", 0.1554, 0.3757, 0], ["Ni", "2a", 0, 0, 0.3222], ["Ga", "2b", "1/3", "2/3", 0.4235], ["S", "2b", "1/3", "2/3", 0.7846], ["S", "6c", 0.0915, 0.5686, 0.2765], ["S", "6c", 0.0962, 0.2265, 0.5836]], "relaxed_in": "r²SCAN", "starting_structure": "a calculated one from the Materials Project"}, "values": {"refractive_index_at_long_wavelengths": 2.48, "electronic_permittivity": 6.17, "refractive_index_at_589_nm": 2.61, "refractive_index_at_589_nm_by_polarisation": {"across c": 2.6, "along c": 2.65}, "birefringence_at_long_wavelengths": 0.027, "birefringence_at_589_nm": 0.052, "abbe_number": 14, "onset_of_direct_absorption_at_1_per_μm_eV": 3.01, "onset_above_band_gap_eV": 0.11, "onset_of_direct_absorption_at_10_per_μm_eV": 3.11, "direct_absorption_at_589_nm_per_μm": 0, "efficiency_of_an_ideal_solar_cell_0.5_μm_thick_by_direct_absorption_percent": 4.3}, "ground_state": {"method": "r²SCAN", "program": "our DFT code", "energy_above_hull_meV_per_atom": 0, "magnetic_order_without_4f_moments": "antiferromagnetic"}, "notes_on_the_results": {"notes": ["Every transition is moved up by 1.28 eV, which makes the least direct gap 3.01 eV, as in HSE06. The band gap in HSE06 is 2.90 eV, and without phonons nothing is absorbed between the two.", "The transition across r²SCAN's least direct gap, at L, is weak: its Kane energy 2|p|²/m is 0.05 eV, as a mean over polarisations (0.07 across c and 0.00 along c). The first transition at that point whose mean Kane energy is 1 eV or more lies 2.33 eV higher.", "Up to 10 eV, the mean ε₂, smoothed, has peaks of 1.5 at 3.2 eV and 9.9 at 6.1 eV.", "Sunlight (AM1.5G) offers 2.5 mA/cm² above the band gap of 2.90 eV, of which a film 500 nm thick on a mirror, with no reflection at its front, absorbs 1.8 by direct transitions. With only the radiative loss of a perfect absorber with that gap, a film's efficiency would be 4.3%.", "The remaining notes are on the crystal's structure and ground state.", "Without a U, the gap in r²SCAN of a compound with moments on an open d shell can be several times too narrow."]}, "run_times": {"this_property": ["Our DFT code, HSE06 single point with band energies (24 atoms, 36 k-points, bands at 3 k-points, spin-polarised): 9.6 min on 32 vCPUs (AMD EPYC).", "Our DFT code, r²SCAN single point with independent-particle optics, 2 runs (24 atoms, 96 k-points, spin-polarised): 83 s (1 k-point for the optics, 80 empty bands) and 39 min (139 empty bands) on 16 vCPUs (AMD EPYC).", "Together these used 16 vCPU-hours."]}}